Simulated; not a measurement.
{"property": "how strain changes a hop's barrier", "host": "fcc Rh", "formula": "Rh", "defect": "Zr on a site of Rh paired with a vacancy of Rh", "symbol": "Zr_Rh–v_Rh", "method": "Plane-wave PAW DFT, in a supercell of 108 sites with 4×4×4 k-points, Methfessel–Paxton smearing of 0.2 eV and the defect's own symmetry, at 0 K and without vibrations, dispersion or spin–orbit coupling. The starts are the lowest form and the highest saddle of the lowest path for long-range travel that a search with elastic bands had found in r²SCAN, without strain and with an older build. That path keeps the vacancy within 3.9 Å of the guest. PBEsol relaxed the atoms to 0.005 eV/Å without strain, and to 0.01 at each strain of the series. The saddle, to twice those forces, came from a minimum-mode search on 2×2×2 k-points that tested its curvature and order once but not its ends, and was mostly followed by relaxations across that mode and our own Newton steps along it. r²SCAN and RPBE each moved the atoms again, without strain. Each method has its own lattice and elastic constants, and its cutoff's middle is 390 eV in PBEsol, 450 eV in r²SCAN and 390 eV in RPBE. Each relaxed cell was searched for lower electronic states of that symmetry. A strained one starts from the unstrained structure and magnetic order, so another form may come lower under strain. Dipoles come from the stress less the perfect supercell's, averaged over the defect's own symmetry.", "known_error": "This kind missed its check against measurements. The main methods missed five measured migration volumes, all small and four of them in metals, by 93% of their mean size on average, and one in its sign. PBEsol came within 15% on average of ten activation volumes of diffusion in Cu, Ag, Au and Al, but those are mostly the vacancy's formation. Five interstitials' anisotropies at rest in bcc metals came within 4% on average, though four were measured only as one range. No compound or saddle's anisotropy was checked. The k-mesh suits the barrier and the migration volume, in which its error mostly cancels, but is coarse for each state's own relaxation volume and dipole. ", "definitions": "Strain and stress are positive in tension. The conventional cell's a lies along x and its b in the plane of x and y, and tensors are listed as xx, yy, zz, yz, xz and xy. The elastic dipole is minus the formation energy's slope in the strain, with the atoms' chemical potentials fixed. The relaxation volume is that energy's slope in the pressure, where 1 Å³ is 6.24 meV/GPa. It's the crystal's change of volume at a fixed number of sites. An atom's listed neighbours are only its nearest, and may leave out bonds that are over about a tenth longer. So these volumes and the series leave out the new site that a vacancy's atom may take elsewhere, which its formation volume and enthalpy would include. The barrier is the saddle's energy over the lowest form's, which needn't lie beside it, and leaves out the defect's formation. The migration dipole is the saddle's less the mean over the lowest form's orientations, and a positive migration volume means that pressure raises the barrier. Under biaxial strain the crystal is a film on the named plane with a free face, and under uniaxial stress a bar along the named direction with free sides, both by linear elasticity. Slopes are for the printed orientation under each equivalent plane or direction. The series takes at each sign the one that lowers the energy most, as if the defect could turn, and does so for the form and the saddle separately, so it gives the easiest copy of this hop, which needn't be enough for long-range travel. The barrier's slopes hold only while a strain splits the lowest form's orientations by less than kT.", "notes": [], "host_crystal": {"space_group": "Fm-3m", "a_b_c_Å": {"PBEsol": [3.78, 3.78, 3.78], "r²SCAN": [3.8, 3.8, 3.8], "RPBE": [3.853, 3.853, 3.853]}, "volume_per_atom_Å3": {"PBEsol": 13.5, "r²SCAN": 13.72, "RPBE": 14.3}, "bulk_modulus_GPa": {"PBEsol": 296, "r²SCAN": 282, "RPBE": 239}, "elastic_constants_in_PBEsol_GPa": {"C11": 473, "C12": 208, "C44": 214}}, "lowest_form": {"structure_in_PBEsol": {"point_group_within_0.04_Å": "mm2", "in_words": "One Zr has 11 Rh at 2.64 to 2.85 Å, and lies 0.19 Å from a site of Rh, which in the perfect crystal has 12 neighbours at a mean 2.67 Å. A site of Rh, which in the perfect crystal has 12 neighbours at a mean 2.67 Å, is empty, with 1 Zr at 2.48 Å and 11 Rh at 2.62 to 2.70 Å from its middle.", "nearest_atoms_Å": ["Zr -0.88 -0.88 0.00", "Rh -0.98 2.72 0.00", "Rh 2.72 -0.98 0.00", "Rh 0.91 -1.00 1.94", "Rh -1.00 0.91 1.94", "Rh 0.88 2.74 1.87", "Rh 0.91 -1.00 -1.94", "Rh 2.74 2.74 0.00", "Rh 2.74 0.88 1.87", "Rh -1.00 0.91 -1.94", "Rh 0.88 2.74 -1.87", "Rh 2.74 0.88 -1.87", "Rh -2.91 0.90 0.00", "Rh 0.90 -2.91 0.00", "Rh -2.91 -1.01 1.90", "Rh -1.01 -2.91 1.90", "Rh -2.91 -1.01 -1.90", "Rh -1.01 -2.91 -1.90", "Rh -2.89 -2.89 0.00"]}, "Bader_charges_and_volumes_in_PBEsol": "Zr +1.60 e and 12.0 Å³", "elastic_dipole_eV": {"PBEsol": [0.6, 0.6, 4.2, 0.0, 0.0, -2.2], "r²SCAN": [0.9, 0.9, 4.2, 0.0, 0.0, -2.2], "RPBE": [0.9, 0.9, 4.0, 0.0, 0.0, -1.9]}, "relaxation_volume_Å3": {"PBEsol": 1.0, "r²SCAN": 1.1, "RPBE": 1.3}}, "saddle": {"structure_in_PBEsol": {"point_group_within_0.04_Å": "m", "in_words": "One Zr has 12 Rh at 2.65 to 2.87 Å, and lies 0.15 Å from a site of Rh, which in the perfect crystal has 12 neighbours at a mean 2.67 Å. One Rh lies between the sites, with 4 Rh at 2.44 to 2.48 Å. A site of Rh, which in the perfect crystal has 12 neighbours at a mean 2.67 Å, is empty, with 1 Zr at 2.52 Å and 10 Rh at 2.57 to 2.81 Å from its middle. A site of Rh, which in the perfect crystal has 12 neighbours at a mean 2.67 Å, is empty, with 11 Rh at 2.56 to 2.79 Å from its middle.", "nearest_atoms_Å": ["Zr -2.05 -0.64 0.00", "Rh 0.68 0.26 0.00", "Rh 1.67 1.16 2.04", "Rh 1.67 1.16 -2.04", "Rh -0.26 -0.77 2.06", "Rh -0.26 -0.77 -2.06", "Rh -0.18 -2.57 0.00", "Rh 1.58 2.94 0.00", "Rh 3.46 1.10 0.00", "Rh -2.12 2.98 0.00", "Rh 3.50 -2.62 0.00", "Rh -2.14 1.16 1.93", "Rh -0.27 3.00 1.88", "Rh 3.50 -0.76 1.88", "Rh -2.14 1.16 -1.93", "Rh -0.27 3.00 -1.88", "Rh 3.50 -0.76 -1.88", "Rh 1.65 -2.62 1.88", "Rh 1.65 -2.62 -1.88", "Rh -4.06 1.16 0.00"]}, "Bader_charges_and_volumes_in_PBEsol": "Zr +1.59 e and 11.7 Å³; Rh -0.04 e and 16.5 Å³", "elastic_dipole_eV": {"PBEsol": [4.2, 0.2, 16.9, 0.0, 0.0, -2.7], "r²SCAN": [4.8, 0.9, 16.5, 0.0, 0.0, -2.9], "RPBE": [4.2, 0.7, 15.2, 0.0, 0.0, -2.5]}, "relaxation_volume_Å3": {"PBEsol": 3.8, "r²SCAN": 4.2, "RPBE": 4.5}}, "hop": {"largest_moves_between_its_ends": "Rh by (-1.8, 1.9, 0.0) Å", "barrier_eV": {"PBEsol": 2.05, "r²SCAN": 1.93, "RPBE": 1.76}, "migration_dipole_eV": {"PBEsol": [2.4, -1.5, 15.1, 0.0, 0.0, -2.7], "r²SCAN": [2.8, -1.1, 14.5, 0.0, 0.0, -2.9], "RPBE": [2.3, -1.2, 13.3, 0.0, 0.0, -2.5]}, "migration_volume_Å3": {"PBEsol": 2.9, "r²SCAN": 3.1, "RPBE": 3.2}, "slopes_of_the_barrier": {"meV_per_%_of_biaxial_strain": {"(1 1 1), (1 1 -1)": {"PBEsol": -106, "r²SCAN": -108, "RPBE": -97}, "(1 -1 -1), (1 -1 1)": {"PBEsol": -51, "r²SCAN": -49, "RPBE": -47}}, "meV_per_%_of_strain_under_uniaxial_stress": {"[1 0 0]": {"PBEsol": 17, "r²SCAN": 13, "RPBE": 13}, "[0 1 0]": {"PBEsol": 69, "r²SCAN": 64, "RPBE": 59}, "[0 0 1]": {"PBEsol": -148, "r²SCAN": -140, "RPBE": -130}}}, "classical_rates_with_an_assumed_prefactor_of_1e13_per_s": {"at_400_°C": {"log10_of_hops_per_s": {"PBEsol": -2.4, "r²SCAN": -1.5, "RPBE": -0.2}, "factor_at_1_GPa_of_pressure": {"PBEsol": 0.73, "r²SCAN": 0.72, "RPBE": 0.71}, "range_of_the_methods_in_decades": 2.1}}}, "agreement_of_the_methods": "Each of the defect's volumes and slopes has 3 methods. Of the 8 that aren't close to zero, they agree on every sign, and their range is a median 14% of the largest size. With PBEsol on 6×6×6 k-points, the migration volume is 2.9 Å³ against 2.9, which differs by 0% of the host's volume per atom. Its dipole's components change by up to 0.2 eV and its principal values by 0.2, of at most 15.1. The barrier there is 2.07 eV against 2.05, a change of 1%.", "series_in_PBEsol": {"hydrostatic_pressure": {"volume_change_%": [-1.5, 0.0, 1.5], "pressure_GPa": [4.63, 0.0, -4.26], "lowest_form": {"mean_distance_from_Zr_to_its_11_nearest_Rh_Å": [2.707, 2.722, 2.737], "mean_distance_from_an_empty_site_of_Rh_to_its_neighbours_Å": [2.626, 2.642, 2.66]}, "saddle": {"mean_distance_from_Zr_to_its_12_nearest_Rh_Å": [2.726, 2.741, 2.756], "mean_distance_from_an_empty_site_of_Rh_to_its_neighbours_less_any_that_has_left_its_site_Å": [2.675, 2.691, 2.707]}, "barrier_eV": [2.132, 2.051, 1.972]}, "biaxial_strain_on_(1 1 1)_unless_another_is_named": {"strain_%": [-2.0, -1.0, 0.0, 1.0, 2.0], "stress_GPa": [-14.8, -6.96, 0.0, 6.14, 11.53], "volume_change_per_unit_strain": 1.47, "lowest_form": {"plane": ["(1 -1 -1)", "(1 -1 -1)", null, "(1 1 1)", "(1 1 1)"], "mean_distance_from_Zr_to_its_11_nearest_Rh_Å": [2.698, 2.71, 2.722, 2.739, 2.756], "mean_distance_from_an_empty_site_of_Rh_to_its_neighbours_Å": [2.61, 2.626, 2.642, 2.66, 2.678]}, "saddle": {"plane": ["(1 -1 -1)", "(1 -1 -1)", null, "(1 1 1)", "(1 1 1)"], "mean_distance_from_Zr_to_its_12_nearest_Rh_Å": [2.714, 2.727, 2.741, 2.757, 2.773], "mean_distance_from_an_empty_site_of_Rh_to_its_neighbours_less_any_that_has_left_its_site_Å": [2.659, 2.675, 2.691, 2.706, 2.721]}, "barrier_eV": [2.143, 2.112, 2.051, 1.963, 1.863]}, "uniaxial_stress_along_[1 0 0]_unless_another_is_named": {"strain_%": [-1.0, 0.0, 1.0], "stress_GPa": [-3.49, 0.0, 3.43], "volume_change_per_unit_strain": 0.39, "lowest_form": {"direction": ["[1 0 0]", null, "[0 0 1]"], "mean_distance_from_Zr_to_its_11_nearest_Rh_Å": [2.72, 2.722, 2.73], "mean_distance_from_an_empty_site_of_Rh_to_its_neighbours_Å": [2.638, 2.642, 2.647]}, "saddle": {"direction": ["[0 1 0]", null, "[0 0 1]"], "mean_distance_from_Zr_to_its_12_nearest_Rh_Å": [2.739, 2.741, 2.746], "mean_distance_from_an_empty_site_of_Rh_to_its_neighbours_less_any_that_has_left_its_site_Å": [2.687, 2.691, 2.696]}, "barrier_eV": [1.992, 2.051, 1.935]}}, "run_times": ["PBEsol relaxation and search for lower states of the perfect supercell, in the DFT code, 2 runs (108 atoms): 56 to 90 s each on 32 vCPUs (AMD EPYC).", "PBEsol relaxation and search for lower states, in the DFT code, 2 runs (107 atoms): 286 to 850 s each on 32 vCPUs (AMD EPYC, Intel Xeon).", "PBEsol relaxations and searches for lower states under strain of the perfect supercell, in the DFT code, 6 runs (108 atoms): 118 to 421 s each on 32 vCPUs (AMD EPYC).", "PBEsol relaxations and searches for lower states under strain, in the DFT code, 3 runs (107 atoms): 754 to 2,044 s each on 32 vCPUs (Intel Xeon).", "PBEsol saddle search, in the DFT code (107 atoms): 346 s on 32 vCPUs (AMD EPYC).", "PBEsol saddle search and search for lower states, in the DFT code, 2 runs (107 atoms): 674 to 1,705 s each on 32 vCPUs (Intel Xeon).", "PBEsol saddle searches and searches for lower states under strain, in the DFT code, 3 runs (107 atoms): 882 to 2,641 s each on 32 vCPUs (AMD EPYC, Intel Xeon).", "PBEsol saddle searches and searches for lower states under strain, in the DFT code, in which at least one calculation stopped for want of memory (107 atoms): 2,509 s on 32 vCPUs (Intel Xeon).", "r²SCAN relaxation and search for lower states of the perfect supercell, in the DFT code (108 atoms): 114 s on 32 vCPUs (AMD EPYC).", "r²SCAN relaxation and search for lower states, in the DFT code (107 atoms): 1,113 s on 32 vCPUs (Intel Xeon).", "r²SCAN saddle search and search for lower states, in the DFT code (107 atoms): 1,810 s on 32 vCPUs (Intel Xeon).", "RPBE relaxation and search for lower states of the perfect supercell, in the DFT code (108 atoms): 70 s on 32 vCPUs (AMD EPYC).", "RPBE relaxation and search for lower states, in the DFT code (107 atoms): 1,400 s on 32 vCPUs (Intel Xeon).", "RPBE saddle search and search for lower states, in the DFT code (107 atoms): 582 s on 32 vCPUs (Intel Xeon).", "PBEsol saddle search and search for lower states, in the DFT code, in which at least one calculation stopped for want of memory (107 atoms): 1,027 s on 32 vCPUs (Intel Xeon)."]}